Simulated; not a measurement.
{"formula": "NaCaIrH6", "space_group": "F-43m", "property": "electronic permittivity and Born charges", "method": {"name": "HSE06 perturbation theory, with the ions held, on the structure from r²SCAN", "program": "dft", "known_error": "In our tests of HSE06 on 19 crystals without moments, the electronic permittivity was typically 2% from the measured one, and at worst 35% too low."}, "notes": ["The indices and the reflectance, at normal incidence, hold well below the gap and above the vibrations, and the polarisability is by Clausius and Mossotti's relation.", "Tensors have x along a and y in the plane of a and b, and a Born tensor is that of the atom at its site's listed position, with a row for each direction of the field.", "The structure's stability wasn't tested in HSE06.", "The values leave out spin–orbit coupling.", "The remaining notes are on the crystal's structure and ground state.", "The gap in r²SCAN is typically 20 to 30% too narrow, by our tests.", "With spin–orbit coupling a gap in r²SCAN is usually too narrow, so it needn't be nearer the real one than the gap without."], "structure": {"cell": {"a": 7.175}, "sites": [["Na", "4a", 0, 0, 0], ["Ca", "4b", 0.5, 0.5, 0.5], ["Ir", "4c", 0.25, 0.25, 0.25], ["H", "24g", 0.0177, 0.25, 0.25]], "relaxed_in": "r²SCAN", "starting_structure": "a calculated one from the Materials Project"}, "values": {"electronic_permittivity": 3.58, "refractive_index": 1.89, "principal_refractive_indices": [1.891, 1.891, 1.891], "birefringence": 0.0, "reflectance_below_the_gap": 0.095, "electronic_polarisability_Å3_per_formula_unit": 10.2, "electronic_permittivity_tensor": [[3.58, 0, 0], [0, 3.58, 0], [0, 0, 3.58]], "born_charges_e": [{"site": "Na", "mean": 1.02}, {"site": "Ca", "mean": 2.18}, {"site": "Ir", "mean": -1.6}, {"site": "H", "mean": -0.27, "tensor": [[-0.92, 0, 0], [0, 0.06, 0.07], [0, 0.07, 0.06]]}]}, "ground_state": {"method": "r²SCAN", "program": "dft", "energy_above_hull_meV_per_atom": 0, "magnetic_order": "none"}, "run_times": {"this_property": ["HSE06 single point (9 atoms, 3×3×3 k-mesh): 5 s on 16 vCPUs (AMD EPYC).", "HSE06 DFPT permittivity and Born charges with their ground state (9 atoms, 3×3×3 k-mesh, further k-points of its own for the field's response): 15 s on 16 vCPUs (AMD EPYC).", "Together these used 5.3 vCPU-minutes."]}}